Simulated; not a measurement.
{"formula": "TlBa2NpO6", "space_group": "C2/m", "property": "Mössbauer parameters", "of": {"nucleus": "237Np"}, "method": {"name": "r²SCAN", "program": "dft", "known_error": "In our tests its isomer shifts missed 6 measured ones by 6 mm/s on average, of a range of 92."}, "notes": ["The parameters are for atoms at rest. They are calculated with harder PAW data than usual. Velocities are for the γ ray of 59.54 keV. The coupling is eQVzz, for the ground level's tabulated quadrupole moment Q of +3886 mb (Stone, IAEA, INDC(NDS)-0833, 2021).", "The isomer shift is against NpAl₂, from the density at the nucleus by a straight line that is fitted to the measured shifts of 6 sites. So few sites, of which only one is in a metal, make the known error itself unsure. The one of Np(VI) was missed by 16 mm/s when it was left out of the fit. We haven't compared this nucleus's calculated couplings with measured ones.", "Spin–orbit coupling is left out, which can move the gradients at and beside Tl and Np. In our tests it moved some heavy elements' by next to nothing, and Bi's in Bi₂Se₃ by over half.", "The remaining notes are on the crystal's structure and ground state.", "Where empty 5f levels set the gap, that in r²SCAN can be far narrower than a hybrid functional's, and we haven't tested it against measurement.", "With spin–orbit coupling a gap in r²SCAN is usually too narrow, so it needn't be nearer the real one than the gap without."], "values": {"sites": {"Np": {"isomer_shift_mm_per_s": -82, "quadrupole_coupling_mm_per_s": null}}}, "structure": {"cell": {"a": 10.899, "b": 6.211, "c": 6.478, "beta": 123.06}, "sites": [["Tl", "2a", 0, 0, 0], ["Ba", "4i", 0.2474, 0, 0.7302], ["Np", "2d", 0, 0.5, 0.5], ["O", "4i", 0.3016, 0, 0.1839], ["O", "8j", 0.0723, 0.2748, 0.3653]], "relaxed_in": "r²SCAN", "starting_structure": "a calculated one from the Alexandria database"}, "ground_state": {"method": "r²SCAN", "program": "dft", "energy_above_hull_meV_per_atom": 84, "magnetic_order": "none"}, "notes_on_the_results": {"notes": ["At Np the calculation gives a quadrupole coupling eQVzz of −32.76 mm/s, from Vzz = −16.7 at 76° to its shortest bond (to O) and η = 0.07, with Vzz in 10²¹ V/m².", "No quadrupole coupling is given as a value, since the f shell may be partly filled, and this calculation can't be relied on for which of its orbitals are filled."]}, "run_times": {"this_property": ["r²SCAN single point with electric field gradients (10 atoms, 200 k-points, 800 eV cutoff): 63 s on 4 vCPUs (Intel Xeon)."]}}